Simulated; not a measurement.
{"formula": "RbCr2F12", "space_group": "P1", "property": "relaxed structure and formation energy", "method": {"name": "r²SCAN+U+rVV10 (U = 1 eV on Cr)", "program": "dft", "known_error": "On oxides and halides with a U in our tests, it missed measured formation enthalpies by 0.03 eV per atom and volumes by 2% on average; but in 131 F-rich crystals, r²SCAN+rVV10, mostly without a U, made every volume smaller than the measured one, by 6% on average. Its competing phases and elements may have used any of our builds. Put on one zero, their energies agreed within 0.13 meV per atom in nine of ten, but about one magnetic run in fifty ended in another state."}, "notes": ["DFT took every step of the relaxation. No distortion of lower symmetry was looked for, except any that an order of spins or orbitals brings, so the crystal may be unstable against one.", "The hull is built from a list of measured and predicted phases of these elements, in the same method. Most of those were relaxed by a learned potential and then loosely by DFT, which in a few left the potential's cell as it was.", "The energies of the metals with a U, and of O₂, F₂ and Cl₂, each have a shift that is fitted to measured formation enthalpies.", "In our tests on fluorides of Cr and Co, the method favoured the metal's higher valence by about 0.2 eV per metal atom, which bears on the energy above the hull.", "The states at the Fermi level are averaged over about 0.1 eV.", "A label such as Cr1 counts that element's sites, in the structure's order.", "The crystal's structure is within 0.1 Å of space group P-1.", "The formation energy is relative to bcc Rb, Cr's fitted energy and F₂'s fitted energy.", "r²SCAN+U+rVV10 can choose the wrong magnetic order, or give one to a crystal that really has none."], "caution": "Some of these results are doubtful; see the notes after them.", "values": {"formation_energy_eV_per_atom": -2.325, "energy_above_hull_meV_per_atom": 12, "band_gap_eV": 0.0, "states_at_fermi_level_per_eV_per_atom": 0.49, "unenhanced_sommerfeld_coefficient_mJ_per_K2_per_mol_of_atoms": 1.15, "density_g_per_cm3": 3.48, "volume_Å3_per_atom": 13.29, "magnetic_order": "ferromagnetic", "kind_of_order_is_decided_in_this_method": false, "net_moment_μB_per_formula_unit": 1.0, "dimensions_of_bonding": 2, "is_polar": false, "nearest_neighbours_Å": {"Cr–F": 1.71, "Rb–F": 2.87}, "neighbours": {"Rb": "12 F at 2.87 to 2.98 Å [distorted RbF₁₂ cuboctahedron]", "Cr1 and Cr2": "6 F at 1.71 to 1.78 Å [CrF₆ octahedron, angles 87 to 94°]", "F1, F3, F9 and F11": "1 Cr at 1.71 to 1.73 Å", "F2, F5, F7 and F8": "1 Cr at 1.74 to 1.75 Å and 1 Rb at 2.89 to 2.98 Å", "F4, F6, F10 and F12": "1 Cr at 1.77 to 1.78 Å and 2 Rb at 2.87 to 2.98 Å"}, "shortest_distances_of_other_pairs_Å": {"Rb–Cr": 3.67}, "lowest_mixture_of_other_formulas": [{"formula": "RbCrF6", "space_group": "R-3", "share_of_atoms": 0.533, "formation_energy_eV_per_atom": -2.622, "structure_is_from": "the Materials Project"}, {"formula": "CrF6", "space_group": "R-3", "share_of_atoms": 0.467, "formation_energy_eV_per_atom": -2.011, "structure_is_from": "the Materials Project"}], "energy_above_that_mixture_meV_per_atom": 12}, "structure": {"cell": {"a": 4.846, "b": 4.826, "c": 8.802, "alpha": 78.54, "beta": 93.55, "gamma": 82.82}, "sites": [["Rb", "1a", 0, 0, 0], ["Cr", "1a", 0.3864, 0.6856, 0.7154], ["Cr", "1a", 0.6101, 0.3168, 0.2831], ["F", "1a", 0.3416, 0.1713, 0.3735], ["F", "1a", 0.1806, 0.0171, 0.681], ["F", "1a", 0.2396, 0.6144, 0.5479], ["F", "1a", 0.469, 0.2444, 1.1055], ["F", "1a", 0.4083, 0.6544, 0.2371], ["F", "1a", 0.5272, 0.7626, 0.8922], ["F", "1a", 0.5885, 0.3506, 0.7655], ["F", "1a", 0.8158, -0.0168, 0.3176], ["F", "1a", 0.7598, 0.3882, 0.4497], ["F", "1a", 0.873, 0.4638, 0.1747], ["F", "1a", 0.6562, 0.8277, 0.6223], ["F", "1a", 1.1216, 0.5387, 0.8239]], "relaxed_in": "r²SCAN+U+rVV10 (U = 1 eV on Cr)", "before_relaxation": {"source": "a guess, made by putting other elements into another crystal's structure, and relaxing or resizing it with learned potentials", "space_group": "P1", "cell": {"a": 5.592, "b": 5.944, "c": 10.05, "alpha": 74.59, "beta": 88.9, "gamma": 62.09}, "sites": [["Rb", "1a", 0, 0, 0], ["Cr", "1a", 0.2785, 0.4716, 0.792], ["Cr", "1a", 0.7453, 0.4615, 0.2864], ["F", "1a", 0.0878, 0.2242, 0.3167], ["F", "1a", 0.1258, 0.3148, 0.7315], ["F", "1a", 0.2001, 0.7155, 0.637], ["F", "1a", 0.3649, 0.2165, 0.9538], ["F", "1a", 0.3996, 0.7045, 0.2458], ["F", "1a", 0.4336, 0.6121, 0.8715], ["F", "1a", 0.5944, 0.279, 0.7437], ["F", "1a", 0.6756, 0.2768, 0.1961], ["F", "1a", 0.6825, 0.2925, 0.4387], ["F", "1a", 0.8045, 0.6311, 0.1266], ["F", "1a", 0.81, 0.6469, 0.3725], ["F", "1a", 0.9666, 0.6744, 0.8443]]}}, "notes_on_the_results": {"notes": ["The crystal's relaxation moved far from the starting structure.", "The strongest bonds, judged by their lengths, form layers, and the shortest contact between those is F–F at 2.72 Å.", "Started from a learned potential's guess instead, DFT relaxes the crystal into another form, which isn't clearly lower.", "No other structure of this formula was found to lie lower.", "The magnetic order is undecided, since the lowest states are too close to rank with confidence.", "Occupations of the d shells' natural orbitals, out of 1 for each spin, with U = 1 eV on Cr: Cr2, majority 0.70, 0.42, 0.41, 0.37, 0.36 and minority 0.39 × 2, 0.32 × 2, 0.27; Cr1, majority 0.71, 0.42, 0.41, 0.37, 0.36 and minority 0.39 × 2, 0.32 × 2, 0.27.", "The electrons with a U may settle in several states, and this is the lowest that a search found in this cell.", "Its Fermi level lies about 0.2 eV above a gap of about 1.5 eV, with 1 electron between them for every 15 atoms, and about 0.1 eV below a gap of about 0.4 eV, with 1 hole between them for every 15 atoms.", "The crystal comes out as a metal with its U, which suits insulators: a U favours moments, and an order of charges or orbitals that would open a gap can be missed."]}, "run_times": {"relaxation_and_ground_state": ["The learned potential PET-OMat, first guess at the structure, which DFT may not use (15 atoms): 18 s on 4 vCPUs (AMD EPYC).", "r²SCAN+U+rVV10 single point, 49 runs: from 12 s (15 atoms, 128 k-points, spin-polarised, light settings) to 4.4 min (60 atoms, 3×3×3 k-mesh, spin-polarised, light settings) on 16 vCPUs, summing to 50 min.", "r²SCAN+U+rVV10 single point, 5 runs (15 atoms, light settings): from 24 s (100 k-points) to 56 s (24 k-points, spin-polarised) on 4 vCPUs (Intel Xeon), summing to 2.9 min.", "r²SCAN+U+rVV10 search for the lowest filling of the orbitals, 4 runs (15 atoms, 12 k-points, spin-polarised, light settings): 52 s to 19 min each on 4 vCPUs (Intel Xeon), summing to 33 min.", "r²SCAN+U+rVV10 single point, 15 runs (spin-polarised): from 31 s (15 atoms, 100 k-points, light settings) to 21 min (60 atoms, 48 k-points, light settings) on 16 vCPUs, summing to 76 min.", "r²SCAN+U+rVV10 relaxation, 20 runs (spin-polarised): from 27 s (15 atoms, 84 k-points, 3 steps) to 15 min (15 atoms, 144 k-points, 22 steps) on 16 vCPUs, summing to 1.9 h.", "r²SCAN+U+rVV10 relaxation, 2 runs (15 atoms, spin-polarised): 5.2 min (512 k-points, 2 steps) and 11 min (192 k-points, 15 steps) on 16 vCPUs (AMD EPYC).", "r²SCAN+U+rVV10 single point with band energies, 2 runs (15 atoms, 528 k-points, spin-polarised): 54 s (bands at 74 k-points) and 5.0 min (bands at 564 k-points) on 16 vCPUs.", "Together these used 73 vCPU-hours."]}}